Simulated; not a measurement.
{"formula": "Y2ScN3", "space_group": "P-3m1", "property": "elastic stiffness", "method": {"name": "r²SCAN, from the stresses under strains of about 1% with the atoms relaxed, at 0 K", "program": "dft", "known_error": "In our tests of r²SCAN on semiconductors and insulators without moments, the bulk modulus was typically 6% from the measured one (167 crystals), and the shear modulus 4%, mostly too high (57)."}, "notes": ["The constants are the independent ones, in Voigt's notation, with x along a and y in the plane of a and b.", "The first three moduli are a polycrystal's, as Hill's means of Reuss's and Voigt's bounds, and they give the sound speeds and the Debye temperature. The hydrostatic bulk modulus is a single crystal's, in the limit of zero pressure. The minimum conductivity is Cahill's estimate of what vibrations alone would carry in the same solid fully disordered, at high temperature, and isn't the crystal's.", "An elastically stable crystal can still have unstable vibrations."], "caution": "The crystal's structure or ground state is in some doubt; see the notes after the results.", "values": {"bulk_modulus_GPa": 181, "shear_modulus_GPa": 134, "young_modulus_GPa": 322, "poisson_ratio": 0.2, "elastically_stable": true, "elastic_constants_GPa": {"C11": 357, "C12": 95.2, "C13": 86.7, "C33": 374, "C44": 134, "C14": -9.6}, "density_g_per_cm3": 5.41, "hydrostatic_bulk_modulus_GPa": 181, "bulk_modulus_bounds_GPa": [181, 181], "shear_modulus_bounds_GPa": [134, 134], "universal_anisotropy_index": 0.03, "bulk_over_shear_modulus": 1.35, "young_moduli_along_x_y_z_GPa": [319, 319, 341], "linear_compressibilities_along_x_y_z_per_TPa": [1.86, 1.86, 1.81], "longitudinal_sound_speed_km_per_s": 8.15, "transverse_sound_speed_km_per_s": 4.98, "mean_sound_speed_km_per_s": 5.5, "debye_temperature_K": 687, "minimum_lattice_thermal_conductivity_W_per_m_K": 1.8}, "structure": {"cell": {"a": 3.373, "c": 8.256}, "sites": [["Y", "2d", "1/3", "2/3", 0.3266], ["Sc", "1a", 0, 0, 0], ["N", "1b", 0, 0, 0.5], ["N", "2d", "1/3", "2/3", 0.8458]], "relaxed_in": "r²SCAN", "starting_structure": "a calculated one from the Open Quantum Materials Database"}, "ground_state": {"method": "r²SCAN", "program": "dft", "energy_above_hull_meV_per_atom": 51, "magnetic_order": "none"}, "notes_on_the_results": {"notes": ["The remaining notes are on the crystal's structure and ground state.", "In r²SCAN, a gap as narrow as this crystal's is often half the real one, or less."]}, "run_times": {"this_property": ["r²SCAN relaxation in a fixed cell for the elastic constants, 4 runs (6 atoms, 576 k-points, 4 steps): 12 to 27 s each on 4 vCPUs, summing to 72 s."]}}